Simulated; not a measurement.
{"formula": "Li2Cu3(SeO3)2(SeO4)2", "space_group": "C2/c", "property": "Bader charges", "method": {"name": "r²SCAN+U (U = 3 eV on Cu), with Bader's analysis of the density", "program": "our DFT code", "known_error": "In our tests on over 100 crystals, our DFT code's and VASP's mean charges of an element differed by 0.01 e in the median, and by about 0.3 e at most, in perchlorates, where our DFT code's match a calculation with all the electrons."}, "notes": ["Sites are numbered by element in the order of the structure's list, and are given only where an element's atoms differ by 0.05 e or more.", "A Bader charge is not an oxidation state: in a salt it's usually smaller, and in an alloy it also counts how the atoms share the space.", "Our own script averages the atoms' charges, and gives any maximum of the density on a bond between two like atoms of a non-metal or metalloid to those atoms.", "The remaining notes are on the crystal's structure and ground state.", "In our tests on ten oxides and oxychlorides of divalent Cu, the gap in r²SCAN with a U missed measured ones by 0.4 eV on average, and was from 1.0 too narrow to 0.4 too wide.", "r²SCAN+U can choose the wrong magnetic order, or give one to a crystal that really has none."], "values": {"mean_charges_e": {"Li": 0.91, "Cu": 1.29, "Se": 2.53, "O": -1.13}, "charges_of_unlike_sites_e": {"Se1": 2.96, "Se2": 2.1, "O1": -1.09, "O2": -1.12, "O3": -1.11, "O4": -1.14, "O5": -1.15, "O6": -1.15, "O7": -1.15}, "mean_basin_volumes_Å3": {"Li": 3.3, "Cu": 10.0, "Se": 11.6, "O": 15.0}}, "structure": {"cell": {"a": 21.006, "b": 4.994, "c": 14.531, "beta": 129.47}, "sites": [["Li", "8f", 0.1803, 0.0087, 0.3757], ["Cu", "4a", 0, 0, 0], ["Cu", "8f", 0.1137, 0.4968, 0.9678], ["Se", "8f", 0.0826, 0.4757, 0.7075], ["Se", "8f", 0.1853, 0.0285, 0.098], ["O", "8f", 0.0037, 0.3448, 0.3663], ["O", "8f", 0.0821, 0.2798, 0.6141], ["O", "8f", 0.0858, 0.1681, 0.0113], ["O", "8f", 0.0959, 0.2873, 0.8109], ["O", "8f", 0.1579, 0.308, 0.2666], ["O", "8f", 0.1719, 0.172, 0.4917], ["O", "8f", 0.2214, 0.3137, 0.0812]], "relaxed_in": "r²SCAN+U (U = 3 eV on Cu)", "starting_structure": "a calculated one from the Materials Project"}, "ground_state": {"method": "r²SCAN+U", "program": "our DFT code", "energy_above_hull_meV_per_atom": 0, "magnetic_order": "antiferromagnetic"}, "run_times": {"this_property": ["Our DFT code, r²SCAN+U single point with Bader charges (92 atoms, 48 k-points, spin-polarised): 7.3 min on 32 vCPUs (AMD EPYC)."]}}